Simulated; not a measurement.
{"material": "amorphous Zr₃₆La₂₆Si₂₆Al₁₂ oxide", "nominal_atomic_percent": {"Al": 4.27, "La": 9.25, "O": 64.41, "Si": 9.25, "Zr": 12.81}, "how_its_cells_were_made": "The learned potential PET-MAD-S 1.6 cooled 6 melts of about 101 atoms (starting temperature 3700 to 4400 K) at 82 to 97 K/ps, with its pressure corrected to DFT's, to 45% of their starting temperature, and then to 300 K in a few ps. VASP, in r²SCAN+rVV10 without spin, then relaxed each glass's atoms and volume at 0 K. Springs kept the hot anions from pairing. So fast a quench leaves more disorder than a real glass has, and the composition may really crystallise or unmix.", "cell": "Number 3 of 6. One cell's values scatter about the glass's.", "atoms_in_the_cell": {"Al": 4, "La": 10, "O": 67, "Si": 10, "Zr": 13}, "structure": {"method": "A learned potential's quench, last relaxed in r²SCAN+rVV10 by our DFT code.", "cubic_cell_side_angstrom": 11.202, "positions_angstrom": {"Al": [[5.48, 2.64, 4.19], [7.53, 1.98, 5.98], [4.63, 1.18, 6.96], [5.68, 4.13, 1.3]], "La": [[0.14, 4.92, 2.68], [9.63, 11.17, 7.25], [1.67, 9.78, 0.4], [7.11, 2.0, 9.99], [7.98, 9.94, 0.14], [4.7, 6.43, 9.92], [1.42, 1.14, 8.52], [1.85, 1.08, 4.8], [8.19, 5.46, 11.15], [6.88, 10.27, 4.36]], "O": [[7.99, 2.66, 7.56], [1.55, 4.38, 7.14], [2.96, 1.52, 6.79], [5.0, 10.68, 6.95], [7.29, 3.15, 4.58], [7.47, 0.17, 6.4], [10.55, 8.98, 1.19], [0.2, 6.48, 6.35], [0.12, 5.67, 8.97], [3.14, 6.44, 6.31], [9.63, 4.37, 4.4], [0.42, 0.35, 10.85], [3.75, 2.42, 3.58], [5.55, 4.13, 3.1], [2.28, 1.46, 1.28], [4.42, 2.91, 0.98], [2.41, 5.53, 10.38], [0.51, 0.42, 6.54], [5.78, 5.85, 0.88], [3.39, 10.99, 3.4], [5.09, 9.2, 2.84], [0.36, 3.29, 0.79], [6.27, 5.65, 6.06], [6.03, 8.52, 0.59], [10.07, 4.3, 7.27], [6.39, 0.7, 0.71], [2.91, 2.81, 9.68], [7.02, 6.23, 9.28], [1.91, 7.48, 8.57], [5.1, 2.0, 8.48], [10.72, 8.82, 7.89], [1.79, 5.75, 4.08], [6.57, 7.96, 4.62], [9.29, 1.78, 5.35], [8.83, 3.77, 9.67], [4.02, 4.58, 8.02], [2.28, 8.62, 2.87], [4.62, 6.47, 3.63], [8.74, 6.46, 5.96], [5.57, 9.8, 9.74], [8.46, 11.12, 2.87], [9.57, 2.47, 2.69], [8.03, 8.69, 2.43], [9.33, 9.71, 5.09], [9.01, 1.07, 0.48], [0.06, 11.12, 2.65], [4.0, 10.59, 0.6], [0.4, 2.79, 4.14], [10.2, 6.22, 1.11], [8.13, 8.68, 7.33], [0.61, 7.55, 10.78], [5.6, 7.9, 7.47], [10.36, 1.95, 8.51], [3.64, 8.75, 4.95], [7.69, 5.96, 2.81], [10.99, 7.99, 4.15], [5.35, 4.01, 10.09], [1.44, 8.88, 6.34], [9.02, 7.8, 10.65], [2.43, 4.63, 1.89], [3.65, 4.06, 5.47], [5.67, 1.93, 5.81], [7.25, 3.39, 0.95], [1.69, 10.02, 8.93], [7.83, 11.02, 9.14], [6.01, 1.22, 3.19], [3.58, 8.3, 10.84]], "Si": [[1.18, 8.85, 7.95], [1.32, 6.49, 9.72], [10.35, 7.62, 0.33], [9.38, 3.2, 8.26], [3.05, 4.85, 6.71], [4.79, 9.36, 11.08], [0.18, 5.24, 7.38], [9.98, 2.76, 4.28], [3.6, 9.38, 3.43], [4.33, 3.32, 9.05]], "Zr": [[7.31, 6.81, 7.45], [6.31, 7.47, 2.45], [6.5, 9.95, 7.93], [4.95, 7.23, 5.54], [2.36, 3.3, 0.43], [4.29, 1.06, 1.87], [1.73, 7.61, 4.8], [10.95, 1.36, 1.18], [7.72, 5.16, 4.57], [9.94, 9.62, 3.12], [9.99, 8.03, 6.09], [7.74, 1.64, 2.06], [3.54, 4.69, 3.55]]}}, "density": {"method": "The volume that VASP's r²SCAN+rVV10 gave after the learned potential's quench.", "known_error": "It was 4% from the measured density (root mean square) in 45 oxide glasses and dense films.", "g_per_cm3": 4.77}, "thermal_conductivity": {"method": "Calculated by the harmonic theory of Allen and Feldman, in r²SCAN+rVV10 without spin, by our plane-wave PAW DFT code. That relaxed the cell's atoms again at its volume, to 0.003 eV/Å, and found its force constants by perturbation theory, at 500 eV and Γ. They were interpolated to 4×4×4 wavevectors, with the long-ranged forces of the Born charges. A mode's diffusivity sums its couplings to the others by the heat flux, and we gave that sum's delta function a Gaussian's standard deviation of 1.1 meV, which is four spacings of the lower half of the modes. The modes have Bose–Einstein statistics, and the structure is frozen at every temperature. Anharmonicity, the long free paths of sound waves, any electrons' heat and a film's interfaces are left out.", "known_error": "It usually reads low, and it failed its check on films. For about 55 bulk oxide glasses at room temperature, it gave a median 0.8 of the measured value, and 0.65 to 1.1 for eight in ten. About a quarter of those were measured as diffusivities, which we multiplied by our own heat capacities. For 19 oxide and nitride films the median was 0.8 too, but that range was 0.5 to 1.6, and it predicted the changes between one laboratory's films no better than assuming none. In–Zn and In–Ga–Zn oxides read 0.45 to 0.75, and no oxide of Hf or Zr could be checked. Other temperatures are nearly unchecked, and the cold values can be much lower still, as Si₃N₄'s was at 100 K.", "cautions": ["Some of these results are doubtful; see the notes after them."], "at_300_k_w_per_m_k": 0.788, "along_x_y_and_z_at_300_k_w_per_m_k": [0.794, 0.783, 0.789], "by_temperature_w_per_m_k": {"100 K": 0.408, "150 K": 0.555, "200 K": 0.661, "250 K": 0.735, "300 K": 0.788, "400 K": 0.855, "500 K": 0.893, "600 K": 0.916}, "notes_on_the_results": {"cautions": ["In this cell, some interpolated modes away from Γ are imaginary, and are left out."]}}, "dielectric_response": {"method": "Perturbation theory in r²SCAN+rVV10 by our DFT code, on a shifted 2×2×2 mesh, with the ions' part from the harmonic modes at Γ. One soft mode can dominate that part in a cell.", "known_error": "These weren't themselves checked against measurements. In 356 oxide cells both constants were a median 2% above those of a method in VASP, whose static constant erred by about 25% against measured oxides. That one was 1.6 to 1.8 times too high for five of nine films with much La or Zr, and only 0.4 to 0.6 of the four highest measured constants, those of Nb₂O₅, SrTa₂O₆, LaLuO₃ and a bismuth borate.", "electronic_dielectric_constant": 3.67, "static_dielectric_constant": 16.7, "mean_born_charges_e": {"Al": 2.89, "La": 4.12, "O": -2.22, "Si": 3.39, "Zr": 4.77}}, "run_times": ["r²SCAN+rVV10 relaxation, perturbation theory with a field and Allen–Feldman sums in our DFT code (104 atoms): 786 s on 16 vCPUs (AMD EPYC)."]}